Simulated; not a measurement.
{"molecule": "HCN", "what": "How hydrogen cyanide ionises, takes up an electron and breaks into ions, in the gas", "formula": "CHN", "smiles": "C#N", "about": "Each species is calculated as one molecule in vacuum, in its lowest form found. Molecules are chosen to fill series, and some have never been made.", "series": ["The ions of the nitriles XCN, in the gas", "The ions of CNHₙ, in the gas", "Ions by the loss of N from the nitriles XCN, in the gas", "Ions by the loss of H from the nitriles XCN, in the gas", "Ions by the loss of all but CN from the nitriles XCN, in the gas", "Ions by the loss of H from CNHₙ, in the gas"], "method": {"program": "PySCF 2.15.1, with density fitting. Our own code converges most of its orbitals, by direct minimisation, moves the atoms, and does some of its sums in a faster order.", "structures": "Relaxed in ωB97X-D3(BJ) and def2-TZVP (def2-SVP on C and H past 12 atoms), with core potentials beyond Kr, and with diffuse s and p functions for an anion. Differences of its forces gave the harmonic vibrations. Hirshfeld's charges and spins rest on spherical, spin-restricted Hartree–Fock atoms in their ground configurations, with fractional fillings.", "search": "A neutral's shapes, conformers and spins were searched with the learned potential OrbMol-v2, and then with DFT. Each ion was relaxed in its likely spins, first in def2-SVP, from the neutral's structure, from forms that the potential proposed and, with up to 8 atoms, from stretched and bent ones. It's the lowest form that any start reached, even if its bonds changed. Other isomers weren't searched for, and may lie lower.", "energies": "Differences of single points on those structures, with all electrons and scalar relativity (X2C), in x2c-TZVPPall with diffuse s, p and d functions (on H, x2c-TZVPall with a diffuse s). Each electronic state is the lowest found in ωB97X-D3(BJ), and the other methods start from it. Open shells are unrestricted, and so is a singlet where that was found to lower it. The main method is ωB97M-V, whose VV10 term is added after convergence, and B2GP-PLYP is a double hybrid. Each species has the spin that is lowest in ωB97M-V, unless all three other functionals put another lower. PBE0, and r²SCAN more so, tend to spread a hole or an extra electron too widely, which makes such ions too stable. An anion counts only if it holds its electron, in ωB97M-V and at its own structure, since the energy of one that doesn't depends on the basis.", "CCSD(T)": "On BHandHLYP's determinant of the same state, in x2c-QZVPPall with diffuse s to f functions (on H, x2c-TZVPPall with diffuse s and p). The empty orbitals are cut to the natural ones with fillings over about 10⁻⁴, and MP2 adds the rest. The valence is correlated, with the outer core of groups 1 to 12 and the filled d shell of groups 13 and 14. It isn't extrapolated to a complete basis.", "shared_terms": "Every method's value includes the same spin–orbit shift, from two-component X2C with Boettger's screening, in a split-valence basis, with 30% exact and 70% non-collinear Slater exchange, whose spin part is scaled where a transition metal's spin would otherwise change. In tests that scaling itself lowered a state by up to 0.14 eV (2% of an ionisation energy), and which states had it isn't recorded. The shift can also miss much of a degenerate level's lowering, which matters most in small radicals of heavy metals. Adiabatic values and thresholds are for 0 K, with the same unscaled zero-point energies. Vertical ones have none. An affinity is positive where the anion lies below the neutral.", "neutrals_whose_search_was_refined_in_PBE0-D3(BJ)_in_dft": ["CH"]}, "checks_against_measurements": ["On 58 measured vertical ionisation energies of main-group molecules (all closed-shell, and mostly halides, hydrides and organics), ωB97M-V is off by a mean of 0.14 eV (1.3%), which passes the limit of 3% that was set beforehand, as do its trends. Its mean signed error is -0.7%, and its largest is 0.64 eV. Its differences between related molecules are 8% off, and 123 of the 123 that are clearly not zero have the right sign. The other methods' mean errors are PBE0-D3(BJ) 2.6% on 58, r²SCAN-D4 3.9% on 58, B2GP-PLYP-D3(BJ) 1.5% on 58, CCSD(T) 0.8% on 57.", "On 34 measured adiabatic ionisation energies of main-group molecules (mostly small hydrides, halides and alkyls, and none of Ga, In, Sn or Zn), ωB97M-V is off by a mean of 0.16 eV (1.6%), which passes the limit of 3% that was set beforehand, as do its trends. Its mean signed error is -1.5%, and its largest is 0.49 eV. Its differences between related molecules are 6% off, and 62 of the 63 that are clearly not zero have the right sign. The other methods' mean errors are PBE0-D3(BJ) 2.0% on 52, r²SCAN-D4 2.6% on 52, B2GP-PLYP-D3(BJ) 1.4% on 52, CCSD(T) 0.7% on 52. Cases that ωB97M-V was probably fitted to don't count for it.", "On 16 measured thresholds of dissociative ionisation (of halomethanes, three hydrides and three carbonyls), ωB97M-V is off by a mean of 0.25 eV (2.1%), which passes the limit of 3% that was set beforehand, as do its trends. Its mean signed error is -2.1%, and its largest is 0.86 eV. Its differences between related molecules are 8% off, and 20 of the 21 that are clearly not zero have the right sign. The other methods' mean errors are PBE0-D3(BJ) 0.8% on 16, r²SCAN-D4 2.1% on 16, B2GP-PLYP-D3(BJ) 4.0% on 16, CCSD(T) 1.0% on 14.", "Vertical affinities and the other thresholds have no check of their own."], "check_of_the_search": "120 of these molecules, of up to 25 atoms, were drawn at random and calculated again from other starts, with twice the search. Of 63 main-group ones, 59 kept their ionisation energies and adiabatic affinity within 0.05 eV (about 0.5% of an ionisation energy), and in 1 a value changed by over 0.2 eV or only one search found the ion. Of 57 with a transition metal, 54 kept their ionisation energies and adiabatic affinity within 0.05 eV (about 0.5% of an ionisation energy), and in none a value changed by over 0.2 eV or only one search found the ion.", "check_in_a_second_code": "Psi4 1.11 repeated ωB97M-V's single points for 56 small molecules drawn at random, from its own first guess and with no search for the electronic state. Of 99 adiabatic ionisation energies and affinities, 88 agree within 0.02 eV (about 0.2% of an ionisation energy, or 1% of an affinity), and 9 differ by over 0.1 eV. In 8 of those Psi4's total energies are the higher, as they would be if it stopped in a higher state. The median difference is 0.3 meV. ", "ionisation": {"vertical_ionisation_energy": {"eV": {"ωB97M-V": 13.62, "PBE0-D3(BJ)": 13.65, "r²SCAN-D4": 13.66, "B2GP-PLYP-D3(BJ)": 13.79, "CCSD(T)": 13.85}, "agreement": "They agree on its sign, and span 0.23 eV (2% of ωB97M-V's).", "of_which_eV": {"spin–orbit": 0.0}}, "adiabatic_ionisation_energy": {"eV": {"ωB97M-V": 13.37, "PBE0-D3(BJ)": 13.39, "r²SCAN-D4": 13.37, "B2GP-PLYP-D3(BJ)": 13.53, "CCSD(T)": 13.54}, "agreement": "They agree on its sign, and span 0.17 eV (1% of ωB97M-V's).", "of_which_eV": {"zero-point": -0.05, "spin–orbit": 0.0}}, "the_ion's_relaxation_from_the_neutral's_structure_in_ωB97M-V_eV": -0.2, "the_orbital_that_is_emptied_in_ωB97M-V": {"percent_on": {"N 2p": 52, "C 2p": 44, "beyond the free atoms' filled and partly filled shells": 4}, "rms_radius_Å": 1.0, "without_that_electron_it_is_a": "doublet"}}, "attachment": {"notes": ["At the neutral's structure, HCN⁻ isn't bound in these calculations, so no vertical affinity is given.", "No form of HCN⁻ was found that holds its electron and lies less than 1 eV above HCN, in ωB97X-D3(BJ) and without zero-point energy.", "With its dipole of 3.1 D in ωB97M-V, the neutral may hold an electron very weakly at its own structure, farther out than these bases reach."]}, "breaking": {"a_threshold_is": "The least energy that an electron has to bring, for two parts at rest in their lowest forms. An ion can appear later than that, since no barrier or rate of breaking is calculated, and attachment happens only at the molecule's resonances, which aren't calculated either. A negative threshold means that the step gives out energy. To break a bond into neutrals or an ion pair, an electron usually has to excite the molecule first, which can take several eV more than the energy given. Only the breaks that are listed were calculated, and another, such as one within a ligand or the loss of H2 or HX, may need less.", "breaks": [{"parts": [{"species": "CH", "name": "methylidyne", "spins": {"CH": "doublet", "CH⁺": "singlet", "CH⁻": "triplet"}, "in_ωB97M-V_eV": {"adiabatic ionisation energy": 10.67, "adiabatic electron affinity": 1.24}}, {"species": "N", "name": "nitrogen atom", "spins": {"N": "quartet", "N⁺": "triplet"}, "in_ωB97M-V_eV": {"adiabatic ionisation energy": 14.53}, "notes": ["The lowest form found of N⁻ doesn't hold its electron in ωB97M-V."]}], "thresholds": [{"bond dissociation energy at 0 K": "HCN → CH + N", "eV": {"ωB97M-V": 9.65, "PBE0-D3(BJ)": 9.62, "r²SCAN-D4": 9.55, "B2GP-PLYP-D3(BJ)": 9.61, "CCSD(T)": 9.51}, "agreement": "They agree on its sign, and span 0.14 eV (1% of ωB97M-V's).", "of_which_eV": {"zero-point": -0.27, "spin–orbit": 0.0}}, {"dissociative ionisation": "e⁻ + HCN → CH⁺ + N + 2 e⁻", "eV": {"ωB97M-V": 20.32, "PBE0-D3(BJ)": 20.6, "r²SCAN-D4": 20.49, "B2GP-PLYP-D3(BJ)": 20.39, "CCSD(T)": 20.1}, "agreement": "They agree on its sign, and span 0.50 eV (2% of ωB97M-V's).", "of_which_eV": {"zero-point": -0.28, "spin–orbit": 0.0}, "dissociation_energy_of_HCN⁺_into_these_in_ωB97M-V_eV": 6.94}, {"dissociative ionisation": "e⁻ + HCN → CH + N⁺ + 2 e⁻", "eV": {"ωB97M-V": 24.18, "PBE0-D3(BJ)": 24.31, "r²SCAN-D4": 24.35, "B2GP-PLYP-D3(BJ)": 24.11, "CCSD(T)": 24.01}, "agreement": "They agree on its sign, and span 0.34 eV (1% of ωB97M-V's).", "of_which_eV": {"zero-point": -0.27, "spin–orbit": 0.0}, "dissociation_energy_of_HCN⁺_into_these_in_ωB97M-V_eV": 10.8}, {"dissociative attachment": "e⁻ + HCN → CH⁻ + N", "eV": {"ωB97M-V": 8.41, "PBE0-D3(BJ)": 8.22, "r²SCAN-D4": 8.01, "B2GP-PLYP-D3(BJ)": 8.41, "CCSD(T)": 8.31}, "agreement": "They agree on its sign, and span 0.40 eV (5% of ωB97M-V's).", "of_which_eV": {"zero-point": -0.29, "spin–orbit": 0.0}}, {"ion pair": "e⁻ + HCN → CH⁻ + N⁺ + e⁻", "eV": {"ωB97M-V": 22.94, "PBE0-D3(BJ)": 22.92, "r²SCAN-D4": 22.81, "B2GP-PLYP-D3(BJ)": 22.92, "CCSD(T)": 22.81}, "agreement": "They agree on its sign, and span 0.13 eV (1% of ωB97M-V's).", "of_which_eV": {"zero-point": -0.29, "spin–orbit": 0.0}}]}, {"parts": [{"species": "CN", "name": "cyano radical", "spins": {"CN": "doublet", "CN⁺": "triplet", "CN⁻": "singlet"}, "in_ωB97M-V_eV": {"adiabatic ionisation energy": 13.84, "adiabatic electron affinity": 4.18}}, {"species": "H", "name": "hydrogen atom", "spins": {"H": "doublet", "H⁺": "singlet", "H⁻": "singlet"}, "in_ωB97M-V_eV": {"adiabatic ionisation energy": 13.45, "adiabatic electron affinity": 0.76}}], "thresholds": [{"bond dissociation energy at 0 K": "HCN → CN + H", "eV": {"ωB97M-V": 5.64, "PBE0-D3(BJ)": 5.42, "r²SCAN-D4": 5.31, "B2GP-PLYP-D3(BJ)": 5.51, "CCSD(T)": 5.38}, "agreement": "They agree on its sign, and span 0.33 eV (6% of ωB97M-V's).", "of_which_eV": {"zero-point": -0.32, "spin–orbit": 0.0}}, {"dissociative ionisation": "e⁻ + HCN → CN⁺ + H + 2 e⁻", "eV": {"ωB97M-V": 19.48, "PBE0-D3(BJ)": 19.32, "r²SCAN-D4": 19.21, "B2GP-PLYP-D3(BJ)": 19.52, "CCSD(T)": 19.38}, "agreement": "They agree on its sign, and span 0.31 eV (2% of ωB97M-V's).", "of_which_eV": {"zero-point": -0.34, "spin–orbit": 0.0}, "dissociation_energy_of_HCN⁺_into_these_in_ωB97M-V_eV": 6.11}, {"dissociative ionisation": "e⁻ + HCN → CN + H⁺ + 2 e⁻", "eV": {"ωB97M-V": 19.09, "PBE0-D3(BJ)": 19.06, "r²SCAN-D4": 18.91, "B2GP-PLYP-D3(BJ)": 19.09, "CCSD(T)": 18.98}, "agreement": "They agree on its sign, and span 0.18 eV (1% of ωB97M-V's).", "of_which_eV": {"zero-point": -0.32, "spin–orbit": 0.0}, "dissociation_energy_of_HCN⁺_into_these_in_ωB97M-V_eV": 5.72}, {"dissociative attachment": "e⁻ + HCN → CN⁻ + H", "eV": {"ωB97M-V": 1.46, "PBE0-D3(BJ)": 1.53, "r²SCAN-D4": 1.53, "B2GP-PLYP-D3(BJ)": 1.51, "CCSD(T)": 1.53}, "agreement": "They agree on its sign, and span 0.07 eV (5% of ωB97M-V's).", "of_which_eV": {"zero-point": -0.32, "spin–orbit": 0.0}}, {"dissociative attachment": "e⁻ + HCN → CN + H⁻", "eV": {"ωB97M-V": 4.88, "PBE0-D3(BJ)": 4.84, "r²SCAN-D4": 4.63, "B2GP-PLYP-D3(BJ)": 5.0, "CCSD(T)": 4.66}, "agreement": "They agree on its sign, and span 0.37 eV (8% of ωB97M-V's).", "of_which_eV": {"zero-point": -0.32, "spin–orbit": 0.0}}, {"ion pair": "e⁻ + HCN → CN⁻ + H⁺ + e⁻", "eV": {"ωB97M-V": 14.91, "PBE0-D3(BJ)": 15.17, "r²SCAN-D4": 15.13, "B2GP-PLYP-D3(BJ)": 15.09, "CCSD(T)": 15.13}, "agreement": "They agree on its sign, and span 0.26 eV (2% of ωB97M-V's).", "of_which_eV": {"zero-point": -0.32, "spin–orbit": 0.0}}]}], "notes": ["In ωB97M-V the lowest dissociative ionisation here is e⁻ + HCN → CN + H⁺ + 2 e⁻, at 19.09 eV. It's the lowest in the other methods too.", "In ωB97M-V the lowest dissociative attachment here is e⁻ + HCN → CN⁻ + H, at 1.46 eV. It's the lowest in the other methods too."]}, "structures": [{"species": "HCN", "spin": "singlet", "spins_relaxed": ["singlet", "triplet"], "starts_relaxed": {"by the learned potential": 8, "by DFT": 5}, "in_ωB97X-D3(BJ)": {"parts": [{"part": "CH", "count": 1, "distances_Å": {"C–H": 1.069}, "Hirshfeld_charge_e": 0.21}, {"part": "N", "count": 1, "distances_Å": {"C–N": 1.146}, "Hirshfeld_charge_e": -0.21}], "angles_degrees": {"H–C–N": [180]}, "zero_point_energy_eV": 0.451, "harmonic_wavenumbers_cm⁻¹": "786 788 2240 3462", "atoms_Å": "C 0.000 0.000 0.000; N 0.993 0.568 0.058; H -0.927 -0.530 -0.054"}}, {"species": "HCN⁺", "spin": "doublet", "⟨S²⟩_in_ωB97M-V": 0.75, "starts_relaxed": {"by the learned potential": 18, "by DFT": 7}, "in_ωB97X-D3(BJ)": {"parts": [{"part": "CH", "count": 1, "distances_Å": {"C–H": 1.095}, "Hirshfeld_charge_e": 0.75, "Hirshfeld_spin": 0.41}, {"part": "N", "count": 1, "distances_Å": {"C–N": 1.207}, "Hirshfeld_charge_e": 0.25, "Hirshfeld_spin": 0.59}], "angles_degrees": {"H–C–N": [180]}, "zero_point_energy_eV": 0.405, "harmonic_wavenumbers_cm⁻¹": "607 776 1950 3204", "atoms_Å": "C 0.000 0.000 0.000; N 1.047 0.594 0.088; H -0.950 -0.539 -0.080"}}], "run_times": ["search over shapes, conformers and spins, with the learned potential OrbMol-v2, 2 runs (2 to 3 atoms): 10 to 12 s each on 4 vCPUs (AMD EPYC).", "ωB97X-D3(BJ) relaxations of a neutral species, with its vibrations, and its single points in four functionals and with spin–orbit coupling, and its ions at that structure, its Hartree–Fock orbitals and its dipole in small fields, in PySCF, 5 runs (1 to 3 atoms): 6 to 249 s each on 4 vCPUs (AMD EPYC, Intel Xeon).", "CCSD(T) in a quadruple-zeta basis, in PySCF, 13 runs (1 to 3 atoms): 4 to 18 s each on 4 vCPUs (AMD EPYC, Intel Xeon).", "search over the ions' shapes, conformers and spins, with the learned potential OrbMol-v2 (3 atoms): 16 s on 4 vCPUs (AMD EPYC).", "ωB97X-D3(BJ) relaxations of a cation, with its vibrations, and its single points in four functionals and with spin–orbit coupling, in PySCF, 5 runs (1 to 3 atoms): 4 to 70 s each on 4 vCPUs (AMD EPYC, Intel Xeon).", "ωB97X-D3(BJ) relaxations of an anion, in PySCF, 2 runs (1 to 3 atoms): 15 to 28 s each on 4 vCPUs (AMD EPYC).", "ωB97X-D3(BJ) relaxations of an anion, with its vibrations, and its single points in four functionals and with spin–orbit coupling, in PySCF, 3 runs (1 to 2 atoms): 4 to 54 s each on 4 vCPUs (AMD EPYC)."]}